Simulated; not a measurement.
{"formula": "Al4SiC4", "space_group": "P6_3mc", "property": "point defect", "of": {"defect": "Ti on Al's site", "site": ["Al", "2b", "1/3", "2/3", 0.0849]}, "method": {"name": "r²SCAN supercell at one k-point, searched from several starting structures in PBEsol, corrected for its size, and set against HSE06's band edges", "program": "VASP 6.6.1, with our DFT code for the band edges and the permittivity, and pydefect 0.10.1 for the correction", "known_error": "Twenty-nine levels of Ti to Cu, nearly all in tetrahedral semiconductors, were 0.2 eV from measured ones on average, but both in gaps of over 3.5 eV were 0.8 too high; formation energies were 0.5 eV off for Schottky and Frenkel pairs, nearly all in halides, and a like calculation of neutral oxygen vacancies was 0.8 eV off."}, "notes": ["Aligned by the mean electrostatic potential, HSE06's valence-band top lies 0.50 eV below r²SCAN's, and its conduction-band bottom 0.03 eV below r²SCAN's, whose gap is 1.47 eV with the supercell's settings. Unless it is said below, a deep level stays put while those edges move, so its depth changes by that edge's shift.", "Only the nearest neighbours are listed, so longer bonds may be left out.", "The remaining notes are on the crystal's structure and ground state.", "The gap in r²SCAN is typically 20 to 30% too narrow, by our tests."], "caution": "Some of these results are doubtful; see the notes after them.", "values": {"host_band_gap_eV": 1.94, "stable_charges": [1, 0], "further_charges_may_be_stable": true, "transition_levels": [{"charges": "+1/0", "above_valence_band_eV": 1.91, "below_conduction_band_eV": 0.02, "kind": "shallow donor"}], "formation_energy_with_fermi_level_at_valence_band_top_eV": {"+1": 0.01, "0": 1.93}, "formation_energy_with_fermi_level_in_mid_gap_eV": 0.98, "growth_for_these_energies": {"favours_the_defect": "most", "chemical_potentials_from_elements_at_0_K_eV": {"Ti": -1.54, "Al": -0.07}, "in_equilibrium_with": ["the phases into which the crystal would decompose, in its place", "solid Al₄C₃ from the Materials Project", "solid TiAl₃", "solid TiC from the Materials Project"]}}, "structure": {"cell": {"a": 3.276, "c": 21.689}, "sites": [["Al", "2a", 0, 0, 0], ["Al", "2b", "1/3", "2/3", 0.0849], ["Al", "2b", "1/3", "2/3", 0.3035], ["Al", "2b", "1/3", "2/3", 0.8956], ["Si", "2a", 0, 0, 0.1858], ["C", "2a", 0, 0, 0.1], ["C", "2a", 0, 0, 0.3488], ["C", "2b", "1/3", "2/3", 0.2132], ["C", "2b", "1/3", "2/3", 0.9836]], "relaxed_in": "r²SCAN", "starting_structure": "a measured one from the Crystallography Open Database"}, "ground_state": {"method": "r²SCAN", "program": "our DFT code", "energy_above_hull_meV_per_atom": 51, "magnetic_order": "none"}, "notes_on_the_results": {"notes": ["Charges from +1 to −1 were calculated, in a supercell of 126 atoms whose images lie 8.7 Å apart. There, at one mean-value k-point, away from Γ, VASP relaxed twelve defect structures with PBEsol, and then, with r²SCAN, the best at each charge that the defect held. A relaxation stops, often at its first step in the second functional, once it is predicted to gain under 4 meV more in the first or 8 meV in the second, and that gain is counted. One that runs out of steps may have up to 50 meV left. The size correction (after Kumagai and Oba) uses a static permittivity of 13.6 to 16.2 by axis. Of three sites it is on the one that is lowest at a charge of +1, by 0.10 and 0.62 eV in PBEsol. Its other charges were started only there, and on another site its levels may differ. Of the four sites that Al has, only three were calculated.", "The level (+1/0) is shallow: no deeper state of its electron was found by a search that began in PBEsol, and a hydrogen-like model with a calculated band mass of 0.34 free-electron masses binds it by roughly 0.022 eV.", "At a charge of +1, it has 4 C at 1.96 to 2.15 Å, where Al had 4 C at 1.92 to 2.20 Å.", "These energies put the crystal 51 meV per atom above its competing phases of other formulas, so it is taken as level with them, which narrows the chemical potentials' range or fixes them.", "Where Ti has a partly filled d or f shell, its levels are less sure, since r²SCAN misplaces such a shell. At a charge of −1 the extra electrons spread widely from each of the search's usual starting structures that settled in PBEsol, whose conduction band lies too low. So four distorted starting structures were relaxed again at a k-point where that band lies 1.12 eV higher. None gave a settled structure with those electrons localised in the gap. A DX centre isn't ruled out.", "No growth is in equilibrium with so unstable a crystal. Its own atoms' chemical potentials are on average 0.05 eV higher than those that are used, and one element's may be many times that, which would shift the formation energies, but not the levels.", "The remaining notes are on the crystal's structure and ground state.", "Learned potentials relaxed some other structures of this formula and put them higher, and DFT didn't calculate them, so one may still be lower."]}, "run_times": {"this_property": ["Our DFT code, r²SCAN single point (18 atoms, 98 k-points): 9 s on 4 vCPUs (Intel Xeon).", "Our DFT code, HSE06 single point (18 atoms, 128 k-points): 42 s on 16 vCPUs (AMD EPYC).", "Our DFT code, r²SCAN single point with band energies (18 atoms, 162 k-points, bands at 4 k-points): 12 s on 4 vCPUs (AMD EPYC).", "Our DFT code, r²SCAN DFPT Γ-point phonons, permittivity and Born charges with their ground state (18 atoms, 128 k-points, further k-points of its own for the field's response): 30 s on 16 vCPUs (AMD EPYC).", "pydefect, finite-size charge corrections, 12 runs: 2 to 4 s each on 4 vCPUs (AMD EPYC), summing to 35 s.", "Its runs, timed or not, include those on the perfect crystal, and any on an element, but not those behind its hull of competing phases."]}}